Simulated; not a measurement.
{"formula": "CuFe2InSe4", "space_group": "I-42m", "property": "Bader charges", "method": {"name": "r²SCAN, with Bader's analysis of the density", "program": "our DFT code", "known_error": "In our tests on over 100 crystals, our DFT code's and VASP's mean charges of an element differed by 0.01 e in the median, and by about 0.3 e at most, in perchlorates, where our DFT code's match a calculation with all the electrons."}, "notes": ["A Bader charge is not an oxidation state: in a salt it's usually smaller, and in an alloy it also counts how the atoms share the space.", "Our own script averages the atoms' charges, and gives any maximum of the density on a bond between two like atoms of a non-metal or metalloid to those atoms.", "The remaining notes are on the crystal's structure and ground state.", "r²SCAN's large moments can open a gap in a chalcogenide or pnictide of Fe, Co or Ni that is really a metal, as FeSe is, though a real gap may also be over twice as wide.", "r²SCAN can choose the wrong magnetic order, or give one to a crystal that really has none."], "values": {"mean_charges_e": {"Cu": 0.43, "Fe": 0.94, "In": 1.09, "Se": -0.85}, "mean_basin_volumes_Å3": {"Cu": 15.3, "Fe": 14.7, "In": 21.0, "Se": 30.5}}, "structure": {"cell": {"a": 5.681, "c": 11.637}, "sites": [["Cu", "2a", 0, 0, 0], ["Fe", "4d", 0, 0.5, 0.25], ["In", "2b", 0, 0, 0.5], ["Se", "8i", 0.2344, 0.2344, 0.1293]], "relaxed_in": "r²SCAN", "starting_structure": "a calculated one from the Materials Project"}, "ground_state": {"method": "r²SCAN", "program": "our DFT code", "energy_above_hull_meV_per_atom": 55, "magnetic_order": "antiferromagnetic"}, "run_times": {"this_property": ["Our DFT code, r²SCAN single point with Bader charges (8 atoms, 200 k-points, spin-polarised): 50 s on 4 vCPUs (AMD EPYC)."]}}